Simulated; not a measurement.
{"material": "amorphous Ge₇₃Ga₁₈Ta₉ oxide", "nominal_atomic_percent": {"Ga": 6.09, "Ge": 24.7, "O": 66.16, "Ta": 3.05}, "how_its_cells_were_made": "The learned potential PET-MAD-S 1.6 cooled 6 melts of about 100 atoms (starting temperature 3200 to 3600 K) at 71 to 79 K/ps, with its pressure corrected to DFT's, to 45% of their starting temperature, and then to 300 K in a few ps. VASP, in r²SCAN+rVV10 without spin, then relaxed each glass's atoms and volume at 0 K. Springs kept the hot anions from pairing. So fast a quench leaves more disorder than a real glass has, and the composition may really crystallise or unmix.", "cell": "Number 6 of 6. One cell's values scatter about the glass's.", "atoms_in_the_cell": {"Ga": 5, "Ge": 25, "O": 65, "Ta": 3}, "structure": {"method": "A learned potential's quench, last relaxed in r²SCAN+rVV10 by our DFT code.", "cubic_cell_side_angstrom": 11.383, "positions_angstrom": {"Ga": [[0.64, 8.65, 1.13], [1.58, 1.16, 8.59], [3.03, 10.78, 1.68], [1.87, 1.98, 0.13], [9.82, 2.33, 6.56]], "Ge": [[9.58, 7.08, 2.42], [0.55, 4.38, 2.2], [6.9, 8.76, 1.86], [4.05, 2.27, 6.72], [10.4, 10.69, 8.69], [9.83, 4.95, 0.07], [6.85, 6.78, 5.29], [0.13, 3.9, 9.06], [6.99, 5.76, 8.11], [9.1, 4.91, 4.75], [2.39, 5.07, 7.17], [0.43, 2.08, 4.37], [3.63, 4.45, 1.85], [1.42, 7.86, 5.75], [4.19, 7.27, 0.6], [8.34, 3.25, 9.25], [6.22, 0.99, 8.85], [3.84, 10.94, 10.17], [3.86, 9.38, 7.13], [8.01, 10.87, 6.88], [4.34, 6.83, 8.94], [11.12, 8.12, 9.82], [2.33, 6.84, 3.0], [9.12, 9.98, 11.26], [5.98, 9.62, 4.69]], "O": [[5.68, 7.87, 4.62], [8.47, 4.13, 10.74], [9.97, 5.68, 3.42], [10.98, 0.87, 3.44], [0.83, 4.37, 7.56], [7.51, 1.82, 9.66], [9.34, 6.43, 0.79], [4.56, 3.13, 2.44], [11.26, 0.73, 8.22], [7.47, 5.43, 4.36], [8.06, 7.84, 2.82], [5.68, 7.59, 1.41], [11.1, 8.04, 5.79], [2.69, 1.33, 7.2], [2.02, 3.74, 1.29], [9.39, 9.84, 7.4], [8.17, 7.81, 5.82], [5.77, 5.91, 9.35], [9.46, 8.46, 10.29], [5.38, 2.15, 7.84], [2.03, 8.11, 4.11], [4.11, 5.48, 0.54], [0.42, 3.74, 3.78], [6.1, 5.95, 6.62], [9.75, 5.63, 6.23], [7.52, 4.09, 8.0], [10.57, 3.9, 1.25], [0.34, 9.63, 9.09], [0.84, 7.6, 11.05], [6.67, 10.88, 8.03], [2.19, 9.05, 6.74], [2.39, 0.62, 10.2], [2.03, 6.22, 5.92], [5.25, 0.56, 10.23], [3.39, 5.48, 3.27], [9.98, 3.13, 8.43], [3.69, 10.39, 8.53], [0.2, 1.45, 0.65], [3.56, 3.95, 6.54], [2.14, 1.79, 4.07], [0.93, 6.08, 2.24], [7.42, 10.41, 5.32], [9.18, 11.29, 1.29], [1.29, 10.28, 1.95], [6.23, 9.94, 2.97], [11.05, 5.12, 10.19], [10.91, 9.97, 0.34], [3.97, 7.78, 10.34], [4.0, 11.15, 3.2], [1.29, 2.76, 9.75], [2.95, 5.82, 8.64], [4.64, 1.85, 5.11], [8.57, 1.12, 6.99], [4.69, 7.94, 7.63], [10.81, 8.29, 2.47], [7.5, 9.44, 0.39], [4.68, 10.15, 5.78], [9.2, 11.12, 9.89], [0.13, 2.01, 6.03], [2.86, 7.85, 1.64], [3.79, 9.99, 0.23], [10.99, 7.17, 8.35], [9.22, 3.23, 5.05], [2.99, 1.26, 1.41], [8.35, 6.79, 8.31]], "Ta": [[9.68, 7.36, 6.95], [10.98, 0.09, 1.69], [3.83, 1.6, 3.42]]}}, "density": {"method": "The volume that VASP's r²SCAN+rVV10 gave after the learned potential's quench.", "known_error": "It was 4% from the measured density (root mean square) in 45 oxide glasses and dense films.", "g_per_cm3": 4.22}, "thermal_conductivity": {"method": "Calculated by the harmonic theory of Allen and Feldman, in r²SCAN+rVV10 without spin, by our plane-wave PAW DFT code. That relaxed the cell's atoms again at its volume, to 0.003 eV/Å, and found its force constants by perturbation theory, at 500 eV and Γ. They were interpolated to 4×4×4 wavevectors, with the long-ranged forces of the Born charges. A mode's diffusivity sums its couplings to the others by the heat flux, and we gave that sum's delta function a Gaussian's standard deviation of 1.1 meV, which is four spacings of the lower half of the modes. The modes have Bose–Einstein statistics, and the structure is frozen at every temperature. Anharmonicity, the long free paths of sound waves, any electrons' heat and a film's interfaces are left out.", "known_error": "It usually reads low, and it failed its check on films. For about 55 bulk oxide glasses at room temperature, it gave a median 0.8 of the measured value, and 0.65 to 1.1 for eight in ten. About a quarter of those were measured as diffusivities, which we multiplied by our own heat capacities. For 19 oxide and nitride films the median was 0.8 too, but that range was 0.5 to 1.6, and it predicted the changes between one laboratory's films no better than assuming none. In–Zn and In–Ga–Zn oxides read 0.45 to 0.75, and no oxide of Hf or Zr could be checked. Other temperatures are nearly unchecked, and the cold values can be much lower still, as Si₃N₄'s was at 100 K.", "cautions": ["Some of these results are doubtful; see the notes after them."], "at_300_k_w_per_m_k": 0.55, "along_x_y_and_z_at_300_k_w_per_m_k": [0.56, 0.52, 0.572], "by_temperature_w_per_m_k": {"100 K": 0.343, "150 K": 0.432, "200 K": 0.486, "250 K": 0.524, "300 K": 0.55, "400 K": 0.586, "500 K": 0.607, "600 K": 0.62}, "notes_on_the_results": {"cautions": ["In this cell, some interpolated modes away from Γ are imaginary, and are left out."]}}, "dielectric_response": {"method": "Perturbation theory in r²SCAN+rVV10 by our DFT code, on a shifted 2×2×2 mesh, with the ions' part from the harmonic modes at Γ. One soft mode can dominate that part in a cell.", "known_error": "These weren't themselves checked against measurements. In 356 oxide cells both constants were a median 2% above those of a method in VASP, whose static constant erred by about 25% against measured oxides. That one was 1.6 to 1.8 times too high for five of nine films with much La or Zr, and only 0.4 to 0.6 of the four highest measured constants, those of Nb₂O₅, SrTa₂O₆, LaLuO₃ and a bismuth borate.", "electronic_dielectric_constant": 2.87, "static_dielectric_constant": 6.96, "mean_born_charges_e": {"Ga": 2.9, "Ge": 3.36, "O": -1.74, "Ta": 4.83}}, "run_times": ["r²SCAN+rVV10 relaxation, perturbation theory with a field and Allen–Feldman sums in our DFT code (98 atoms): 452 s on 16 vCPUs (AMD EPYC)."]}